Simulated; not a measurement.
{"formula": "Mg5Rh2ZnIn2", "space_group": "P4/mbm", "property": "optical response and colour of a metal", "method": {"name": "r²SCAN", "program": "dft", "known_error": "In our tests on 21 metals, its reflectance near 633 nm missed the measured one by 4 percentage points in the median, but by 19 to 28 in copper, TiN and AuAl₂, and in an earlier test by 38 in VN."}, "notes": ["The spectrum is that of independent particles, without local fields or spin–orbit coupling. The free electrons' damping isn't calculated, but taken as 0.1 eV. The transitions between bands are smeared by 0.1 eV, and their lifetimes, which would smooth peaks and dips, are left out.", "A reflectance is a flat surface's at normal incidence, and the colour is that of its mirror reflection in daylight. They and ε are means over polarisations. The film is free-standing and has that mean ε, and the sunlight is AM1.5G. The sphere is far smaller than the wavelength, and a value for a range is a mean over photon energy.", "The lowest plasmon is taken as the first energy at which ε₁ rises through zero with an ε₂ under 2, or under 5 if that zero is sharp. The strongest peak of energy loss can lie far higher. Over 8 eV ε₁ often grazes zero, so the plasmon can be many eV wide, and another zero could have counted. Its energy hasn't been tested against measurement."], "structure": {"cell": {"a": 9.572, "c": 4.122}, "sites": [["Mg", "2c", 0, 0.5, 0.5], ["Mg", "8j", 0.0791, 0.2045, 0.5], ["Rh", "4g", 0.3799, 0.8799, 0], ["Zn", "2a", 0, 0, 0], ["In", "4g", 0.1718, 0.6718, 0]], "relaxed_in": "r²SCAN", "starting_structure": "a calculated one from the Alexandria database"}, "values": {"unscreened_plasma_energy_of_free_electrons_eV": 4.8, "least_unscreened_plasma_energy_over_polarisations_eV": 3.52, "polarisation_of_plasmon_and_onset": "along c", "lowest_plasmon_eV": 12.24, "interband_onset_eV": null, "reflectance_percent": {"450 nm": 62, "550 nm": 68, "633 nm": 69, "650 nm": 70}, "permittivity_at_633_nm": {"ε1": -12, "ε2": 19}, "interband_ε2": {"0.5 eV": 96, "0.75 eV": 49, "1 eV": 40, "1.25 eV": 33, "1.5 eV": 24, "2 eV": 18, "3 eV": 11, "5 eV": 3.7}, "plasmonic_quality_−ε1/ε2_at_633_nm": 0.62, "colour_CIELAB": {"L*": 86, "a*": 0, "b*": 5, "C*": 5}, "sunlight_absorbed_by_an_opaque_piece_percent": 29, "daylight_through_a_10_nm_film_percent": 25, "width_of_hyperbolic_range_eV": 0.0, "absorption_of_a_small_sphere_in_water_um2_per_um3": {"400 to 700 nm": 17, "700 to 1350 nm": 3.3}, "mean_interband_ε2_from_800_to_2500_nm": 43}, "ground_state": {"method": "r²SCAN", "program": "dft", "energy_above_hull_meV_per_atom": 114, "magnetic_order": "none"}, "notes_on_the_results": {"notes": ["The free electrons' plasma energy is 4.80 eV (3.5 across c and 6.7 along c). The plasmon is given for light polarised along c, where the crystal conducts best. With the transitions between bands, the lowest plasmon lies at 12.24 eV, where that polarisation's ε₁ rises through zero and ε₂, with the free electrons' part, is 0.73.", "For light polarised along c, the ε₂ of the transitions between bands is already over 1 at 0.3 eV, the lowest energy that is looked at, so no onset is given. A clear window, in which it stays under 1 just above the plasmon, is looked for only where the plasmon lies under 5 eV.", "At 633 nm, by axis, ε is −9.3 + 23i across c and −17 + 11i along c. Depending on the polarisation, it reflects 64% across c and 78% along c, a contrast of 13 points by the unrounded values.", "The absorption of a small sphere of it in water has no strong, clear peak between 0.5 and 5 eV, but rises to 137 μm² per μm³ by 5 eV. The sphere's plasmon needs ε₁ near −3.5 and a small ε₂."]}, "run_times": {"this_property": ["r²SCAN single point with independent-particle optics (20 atoms, 192 k-points, 96-point k-mesh for the optics, 258 bands, k·p interpolation between the k-points): 6.7 min on 4 vCPUs (Intel Xeon)."]}}